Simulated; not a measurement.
{"formula": "Y3HfAs4", "space_group": "Cmmm", "property": "surface energy and work function", "of": {"face": "(2 0 1)", "termination": "Y3HfAs4, with Y3HfAs4 at 2.85 Å beneath it as cut"}, "method": {"name": "r²SCAN on a slab", "program": "dft", "known_error": "In our r²SCAN tests, work functions were 0.2 eV too low on average and up to 0.7 (37 faces of 16 crystals), and five elements' mean surface energies within 21% of measurement; compounds' are untested."}, "notes": ["The surface stress is rough: in our test on one face of a metal, it went from 0.8 to 1.9 N/m with the mesh and the thickness.", "The cut breaks 9.2 Y–As (2.85 to 2.93 Å) and 3.1 Hf–As (2.78 Å) bonds per nm², for the two new faces together.", "The slab is bare and stoichiometric. A learned potential (PET-OMat) chose its cut and starting positions, from which r²SCAN relaxed it. A reconstruction may have been missed, and no other thickness was tried.", "The values leave out spin–orbit coupling."], "structure": {"cell": {"a": 8.079, "b": 11.387, "c": 4.027}, "sites": [["Y", "2a", 0, 0, 0], ["Y", "4f", 0.25, 0.25, 0.5], ["Hf", "2b", 0.5, 0, 0], ["As", "4h", 0.2631, 0, 0.5], ["As", "4i", 0, 0.257, 0]], "relaxed_in": "r²SCAN", "starting_structure": "a calculated one from the Alexandria database", "slab": {"atoms": 32, "thickness_A": 11.4, "surface_cell": {"a": 8.06, "b": 8.06, "gamma": 89.9}}}, "values": {"surface_energy_J_per_m2": 0.72, "work_function_eV": 3.51, "tensile_surface_stress_averaged_over_directions_N_per_m": 1.6, "outer_atoms_move_out_from_slab_middle_A": {"As": 0.09, "Y": -0.09, "Hf": -0.28}}, "ground_state": {"method": "r²SCAN", "program": "dft", "energy_above_hull_meV_per_atom": 12, "magnetic_order": "none"}, "run_times": {"this_property": ["The learned potential PET-OMat, first guess at the structure, which DFT may not use (8 atoms): 9 s on 4 vCPUs (AMD EPYC).", "The learned potential PET-OMat, screening and relaxations of candidate slabs, 3 runs (at most 112 atoms): from 41 s (1 face) to 1.7 min (13 faces) on 16 vCPUs (AMD EPYC), summing to 3.2 min.", "r²SCAN relaxation in a fixed cell, 3 runs (cell with vacuum): from 29 s (32 atoms, 25 k-points, 5 steps) to 3.0 min (32 atoms, 30 k-points, 5 steps) on 16 vCPUs, summing to 4.8 min.", "r²SCAN single point, 6 runs: from 29 s (8 atoms, 1,176 k-points) to 76 s (32 atoms, 56 k-points, cell with vacuum) on 16 vCPUs, summing to 4.2 min.", "Together these used 3.3 vCPU-hours.", "These runs were for 3 cuts of its faces together."]}}